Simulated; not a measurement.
{"formula": "YSc2ZrSb2", "space_group": "I4mm", "property": "optical response and colour of a metal", "method": {"name": "r²SCAN", "program": "dft", "known_error": "In our tests on 21 metals, its reflectance near 633 nm missed the measured one by 4 percentage points in the median, but by 19 to 28 in copper, TiN and AuAl₂, and in an earlier test by 38 in VN."}, "notes": ["The spectrum is that of independent particles, without local fields or spin–orbit coupling. The free electrons' damping isn't calculated, but taken as 0.1 eV. The transitions between bands are smeared by 0.1 eV, and their lifetimes, which would smooth peaks and dips, are left out.", "A reflectance is a flat surface's at normal incidence, and the colour is that of its mirror reflection in daylight. They and ε are means over polarisations. The film is free-standing and has that mean ε, and the sunlight is AM1.5G. The sphere is far smaller than the wavelength, and a value for a range is a mean over photon energy. The dip is the lowest clear local minimum from 390 to 750 nm, and its place is only rough.", "These are the figures of the magnetic order that is given, and can change much with that order. The plasma energy and colour can be far off if the moments are false.", "The lowest plasmon is taken as the first energy at which ε₁ rises through zero with an ε₂ under 2, or under 5 if that zero is sharp. The strongest peak of energy loss can lie far higher. Over 8 eV ε₁ often grazes zero, so the plasmon can be many eV wide, and another zero could have counted. Its energy hasn't been tested against measurement."], "caution": "The crystal's structure or ground state is in some doubt; see the notes after the results.", "structure": {"cell": {"a": 4.228, "c": 16.202}, "sites": [["Y", "2a", 0, 0, 0], ["Sc", "4b", 0, 0.5, 0.184], ["Zr", "2a", 0, 0, 0.3579], ["Sb", "2a", 0, 0, 0.5487], ["Sb", "2a", 0, 0, 0.8138]], "relaxed_in": "r²SCAN", "starting_structure": "a calculated one from the Open Quantum Materials Database"}, "values": {"unscreened_plasma_energy_of_free_electrons_eV": 2.56, "least_unscreened_plasma_energy_over_polarisations_eV": 1.67, "polarisation_of_plasmon_and_onset": "across c", "lowest_plasmon_eV": 15.43, "interband_onset_eV": null, "reflectance_percent": {"450 nm": 40, "550 nm": 39, "633 nm": 41, "650 nm": 42}, "permittivity_at_633_nm": {"ε1": 3.5, "ε2": 12}, "dip_in_reflectance": {"wavelength_nm": 510, "reflectance_percent": 38}, "interband_ε2": {"0.5 eV": 35, "0.75 eV": 23, "1 eV": 16, "1.25 eV": 20, "1.5 eV": 18, "2 eV": 12, "3 eV": 14, "5 eV": 11}, "colour_CIELAB": {"L*": 69, "a*": 4, "b*": -1, "C*": 4}, "sunlight_absorbed_by_an_opaque_piece_percent": 54, "daylight_through_a_10_nm_film_percent": 37, "width_of_hyperbolic_range_eV": 0.0, "absorption_of_a_small_sphere_in_water_um2_per_um3": {"400 to 700 nm": 15, "700 to 1350 nm": 6.7}, "mean_interband_ε2_from_800_to_2500_nm": 21}, "ground_state": {"method": "r²SCAN", "program": "dft", "energy_above_hull_meV_per_atom": 80, "magnetic_order": "ferromagnetic", "kind_of_order_is_decided_in_this_method": false}, "notes_on_the_results": {"notes": ["The free electrons' plasma energy is 2.56 eV (2.9 across c and 1.7 along c). The plasmon is given for light polarised across c, where the crystal conducts best. That polarisation's ε₁ first rises through zero at 0.94 eV, but with an ε₂ of 18 that is too damped to count as a plasmon. The lowest zero that is sharp, or has little loss, is the plasmon at 15.43 eV.", "Up to 8 eV, the mean ε₂ of the transitions between bands has local peaks of 14 at 2.9 eV and 11 at 4.9 eV. For light polarised across c, the ε₂ of the transitions between bands is already over 1 at 0.3 eV, the lowest energy that is looked at, so no onset is given. A clear window, in which it stays under 1 just above the plasmon, is looked for only where the plasmon lies under 5 eV.", "At 633 nm, depending on the polarisation, it reflects 40% across c and 44% along c, a contrast of 3 points by the unrounded values.", "Between 0.5 and 5 eV, a small sphere of it in water absorbs with its most prominent peak at 3.48 eV, where its cross-section for each volume is 32 μm² per μm³ and ε is 2.1 + 6.4i for the polarisation that absorbs most. By 5 eV that cross-section has risen further, to 45. The sphere's plasmon needs ε₁ near −3.5 and a small ε₂.", "From 5.60 eV to 6.46 eV, ε₁ is negative for one polarisation and positive for another, and that is the widest of several such stretches. But to count as hyperbolic it has to be larger in size than ε₂ in both, and no such range is 0.05 eV wide. Within that stretch it comes nearest at 6.28 eV, where ε is −3.1 + 7.0i across c and 2.9 + 8.8i along c.", "The remaining notes are on the crystal's structure and ground state.", "The magnetic order is undecided, since the lowest states are too close to rank with confidence. DFT often gives a metal weak moments that the real one lacks, so this one's may not be real."]}, "run_times": {"this_property": ["r²SCAN single point with independent-particle optics (6 atoms, 576 k-points, 101 bands, k·p interpolation between the k-points, spin-polarised): 4.5 min on 4 vCPUs (Intel Xeon)."]}}